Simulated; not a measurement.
{"film": "amorphous In–Zn oxide (In:Zn = 1:3)", "defect": "one added H", "method": "Plane-wave PAW DFT in VASP 6.6.1, with the potentials In_d, Ga_d_GW, Zn, O and H, at 450 eV, in a periodic amorphous cell of about 72 metal atoms, made self-consistent at the one k-point (¼, ¼, ¼). Each run begins with a rough one in PBEsol, which in a charged cell gives a BRMIX warning, as it starts from neutral atoms. Every run is a single point at a structure that r²SCAN relaxed in our DFT code, in a cell that a learned potential had quenched. A defect's structure is a minimum from a search about one site. It needn't be the lowest there, nor its charge the stable one. The cell has one defect for about 100 O, and a uniform background cancels any charge. Its O are matched to the perfect film's by the least movement, which also names any vacant site, and a distance from the defect is from the nearest of that site and its H. r²SCAN and LAK are meta-GGAs, and HSE06 is a screened hybrid. A shift is a core electron's binding energy, as XPS sees it, less its element's mean in the perfect cell. An initial-state shift has no hole, and is that of the depth of r²SCAN's 1s level, for the metals too. A shift with the hole comes from the cost in total energy of taking an electron from one atom's O 1s, In 3d, Ga 2p or Zn 2p shell and out of the cell, while the valence electrons relax, without spin, and the atoms and the other core electrons are held. That cost less the 1s level's depth is set against its mean over eight O, or two atoms of that metal, drawn at random from the perfect cell, and the difference is added to the initial-state shift. A defect's cell is aligned with the perfect one on the levels of the half of the atoms that lie furthest from the defect. The atoms described are any hydroxyl's O, the nearest metal to any H on metal and, where electrons are trapped, the nearby metal or pair of metals whose spheres gain most s electrons in r²SCAN. Beside an H, those must also match the metals that hold the electrons in our DFT code. If that leaves no O or no metal, the most changed one is added, which is that within 4 Å whose 1s level the defect moves most, up or down. In, Ga and Zn count as bonded to O within 2.65, 2.35 and 2.5 Å, and to H within 2.45, 2.2 and 2.25, and H to O within 1.3.", "film's_making": "The film is modelled by 7 cubic, periodic and stoichiometric cells of 153 atoms, with no surface and no hydrogen of their own. A learned potential cooled each from a melt, at 30 K/ps from 1,900 to 700 K, at no pressure. Most compositions were cooled more slowly, but those like this one then tend to crystallise. 3 more of this film's cells were dropped for beginning to crystallise. r²SCAN relaxed the cells to zero pressure, though a cube keeps a shear stress of about 1 GPa, and aged them: it put a vacancy (neutral, and +2) or a proton at each O, or a hydride beside each metal atom, relaxed, undid that and relaxed again, and kept any form that was over 0.04 eV lower with no O–O or metal–metal bond. A wider search can still find lower ones. A sputtered or ALD film isn't made so, and its structure may differ.", "known_errors": "An initial-state shift can have the wrong sign beside a defect: in our first 450 or so defects, r²SCAN's hole added 0.4 to 1.0 eV at a hydroxyl, and took 0.3 to 1.0 eV from a metal with trapped electrons, 0.2 ± 0.1 from a hydride's metal and 0.1 ± 0.2 from an O beside a vacancy. Beside a charged defect that was alone, with no free carriers, the shifts would be roughly 0.2 eV higher for each positive charge and lower for each negative one, which can be 100% of them, and that isn't added. The few drawn atoms leave the zero of the shifts with a hole unsure by about 0.04 eV, or 8% of a shift of 0.5 eV. In five defects' cells, a cutoff of 600 eV or four k-points moved r²SCAN's shifts by at most 0.01 eV, or 2% of their mean size. Between gases, such shifts were within about 5% of those of PySCF with all electrons, though each metal had only two or three gases. No larger cell was tried, and no second code has repeated a film.", "lab_check": "Against hydroxyls' measured O 1s shifts in eight crystalline hydroxides and oxyhydroxides, r²SCAN's were 14% (0.16 eV) off on average, mostly too small, which passes our bar of 25%. LAK's and HSE06's were 12% off. In amorphous InGaZnO₄, ZnGa₂O₄ and ZnAl₂O₄, seven separations of O 1s from a metal's line, less the same in that metal's own oxide, were 92% (0.23 eV) off in r²SCAN, which misses that bar, though the sources themselves scatter by 0.1 to 0.3 eV. The shifts of metal–metal bonds in GaSe and InSe had the right sign and were 33% too small, but are too few for a test. No shift at a vacancy or a hydride was checked.", "series": "XPS shifts: added H atoms in amorphous In–Zn oxide (In:Zn = 1:3)", "cell": {"name": "cell 7, site 93", "atoms_with_no_defect": "In18 Zn54 O81", "side_Å": 12.42, "film's_density_g/cm³": 6.03}, "charge": "+1", "hydrogen_is": "a hydroxyl", "atoms_within_4_Å_of_the_defect_or_described_below,_by_their_numbers_in_this_cell,_xyz_in_Å": "H 153: 0.00 0.00 0.00; O 109: -0.03 -0.55 0.84; O 93: -0.46 0.77 -1.38; Zn 20: -2.07 -0.45 0.72; Zn 38: 0.20 0.88 2.33; In 12: 1.54 0.45 -2.14; O 135: 2.24 1.47 -0.50; In 9: 1.13 -2.49 0.34; O 124: 1.55 -1.63 -1.58; Zn 67: -1.66 -0.60 -2.16; Zn 19: 0.89 2.73 0.04; Zn 25: 2.88 0.47 1.01; O 132: -0.29 2.64 1.63; O 92: -2.44 -1.80 -0.74; O 144: -2.83 1.31 0.20; O 113: 2.04 0.46 2.78; In 17: -1.78 2.38 -1.81; O 91: 2.91 -1.56 1.23; O 119: -2.45 -0.70 2.59; Zn 58: -2.24 2.64 1.53; O 107: -0.38 -3.41 1.75; O 128: -0.91 -2.20 -3.06", "about_this_form": ["A wider search in r²SCAN has since found a lower form at this site and charge."], "atoms": [{"line": "O 1s of atom 109", "is": "a hydroxyl's O", "neighbours_(and_how_many_O_each_metal_has)": "Zn at 2.04 Å (4 O), Zn at 2.07 Å (4 O), In at 2.31 Å (6 O); H at 1.005 Å", "from_the_defect_Å": 1.01, "in_the_perfect_film": "Zn at 1.97 Å (5 O), Zn at 2.01 Å (4 O), Zn at 2.07 Å (4 O), In at 2.17 Å (6 O)", "moved_from_there_Å": 0.45, "initial-state_shift_in_r²SCAN_eV": 0.89, "of_which_the_change_from_the_perfect_film_eV": 1.11, "shift_with_the_hole_eV": {"r²SCAN": 1.41, "LAK": 1.56, "HSE06": 1.43}}, {"line": "Zn 2p of atom 20", "is": "the most changed metal within 4 Å", "neighbours": "O at 1.93, 1.98, 2.02 and 2.04 Å; nearest metal Zn at 2.91 Å", "from_the_defect_Å": 2.23, "in_the_perfect_film": "O at 1.97, 2.00, 2.12, 2.15 and 2.29 Å; nearest metal Zn at 2.79 Å", "moved_from_there_Å": 0.47, "initial-state_shift_in_r²SCAN_eV": 0.29, "of_which_the_change_from_the_perfect_film_eV": 0.3, "shift_with_the_hole_eV": {"r²SCAN": 0.32, "LAK": 0.31, "HSE06": 0.33}}], "other_atoms_within_4_Å": {"columns": "the atom (and its neighbours), its distance from the defect in Å, its initial-state shift in r²SCAN, and the change in that from the perfect film, in eV", "rows": ["O 93 (In2Zn, was In2Zn2) 1.64 -0.15 0.08", "Zn 38 (4 O) 2.50 -0.05 0.15", "In 12 (5 O) 2.68 -0.32 0.03", "O 135 (InZn2) 2.72 -0.16 0.08", "In 9 (6 O) 2.75 0.52 0.21", "O 124 (In3Zn) 2.75 0.14 0.09", "Zn 67 (4 O) 2.79 0.37 -0.02", "Zn 19 (4 O) 2.87 -0.09 0.01", "Zn 25 (4 O) 3.09 -0.09 0.08", "O 132 (Zn4) 3.11 -0.02 -0.02", "O 92 (InZn3) 3.12 0.65 0.17", "O 144 (In2Zn2) 3.12 0.35 0.12", "O 113 (Zn4) 3.48 0.08 0.11", "In 17 (6 O) 3.49 0.13 0.03", "O 91 (In2Zn2) 3.52 0.04 0.10", "O 119 (InZn3) 3.63 0.00 0.42", "Zn 58 (4 O) 3.78 -0.14 0.04", "O 107 (In2Zn2) 3.85 0.38 0.23", "O 128 (In2Zn2) 3.87 0.51 0.07"]}, "initial-state_shifts_in_r²SCAN_of_the_cell's_80_O_other_than_a_hydroxyl's": {"mean_change_from_the_perfect_film_of_the_11_within_4_Å_eV": 0.13, "greatest_eV": {"here": 0.65, "at_the_same_sites_in_the_perfect_film": 0.6}, "number_over_+0.8_eV": {"here": 0, "at_the_same_sites_in_the_perfect_film": 0}}, "rough_addition_to_the_shifts_beside_the_defect_if_it_were_alone,_with_no_background_or_free_carriers,_as_a_point_charge_in_the_film's_calculated_static_permittivity_eV": 0.2, "mean_seconds_for_one_hole_on_16_vCPUs,_with_the_last_two_starting_from_r²SCAN's_orbitals": {"the start in PBEsol": 200, "r²SCAN": 341, "LAK": 571, "HSE06": 1838}, "run_times": ["r²SCAN ground state, with core levels and field gradients, in VASP, 2 runs (153 to 154 atoms): 355 to 482 s each on 16 vCPUs (Intel Xeon).", "single points with a core hole in r²SCAN, then LAK, then HSE06, in VASP, 2 runs (154 atoms): 2,419 to 3,486 s each on 16 vCPUs (Intel Xeon).", "LAK ground state, with core levels and field gradients, in VASP (154 atoms): 797 s on 16 vCPUs (AMD EPYC).", "HSE06 ground state, with core levels and field gradients, in VASP (154 atoms): 2,315 s on 16 vCPUs (AMD EPYC)."]}